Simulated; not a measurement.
{"material": "amorphous Si₄₉N₂₀H₁₇C₁₄ at 2.000 g/cm³", "family": "covalent amorphous films", "design": {"base": "Si", "second": "C", "second_percent": 14, "third": "H", "third_percent": 17, "fourth": "N", "fourth_percent": 20, "packing": 79}, "nominal_atomic_percent": {"C": 14.0, "H": 17.0, "N": 20.0, "Si": 49.0}, "method": "One cell of this glass, which learned potentials quenched from the melt and DFT then relaxed. One cell's values scatter about the glass's. Springs hindered gas molecules from forming while it was hot, and where there is Si they also hinder any O from bonding to C or H. The density is an input. So fast a quench leaves far more dangling bonds than a real film has, and the composition may really crystallise or unmix. VASP then calculated the cells in r²SCAN+rVV10 at one k-point, without spin. A cell counts as relaxed if no force is over 0.15 eV/Å. A learned potential proposes how the ions follow a strain or a field, and directions in which it slides are pinned. That can leave one cell's modulus a fifth too high. The moduli are Voigt's averages, an upper bound. Neighbours are counted within 0.4 Å of the sum of their covalent radii but not across four-membered rings, and their means are over the atoms other than hydrogen. The mean bond length averages each kind of bond's median, and leaves out bonds to hydrogen. The formation energy is from the elements' crystals and molecules, whose runs had their own cutoff and k-meshes, with no correction. The electrons' responses are plain r²SCAN's. The spectrum is of independent electrons on a finer mesh, with the empty bands raised by HSE06's shift. The index is at 633 nm, from ε∞ in a finite field, with that spectrum's dispersion. A defect's absorption can pull a cell's index below √ε∞.", "check_against_measurements": {"summary": "Against measurements on deposited films, at their measured densities, this method's mean error, and its root-mean-square error in a change, were: Young's modulus 15% high and 31% (9 cases, and 4 with no value); index 31% high and 76% (10 cases, and 7 with no value); dielectric constant κ 4% low and 23% (13 cases, and 1 with no value). Over amorphous materials of all sorts, they were 1% high and 2% for 50 bond lengths, and 1% high and 13% for 53 coordination numbers. The index did no better than predicting no change. No formation energy or thermal conductivity was compared.", "properties": {"Young's modulus": {"bar": "missed, with an error in a change of 31%, against a bar of 22% and 143% for predicting no change", "least_change_taken_as_resolved": "37%"}, "dielectric constant κ": {"bar": "missed, with an error in a change of 23%, against a bar of 15% and 40% for predicting no change", "least_change_taken_as_resolved": "27%"}, "mean bond length": {"bar": "missed, with an error in a change of 2.7% among films, against a bar of 2% and 22% for predicting no change", "least_change_taken_as_resolved": "4%"}, "mean coordination number": {"bar": "missed, with an error in a change of 13% (15% among films), against a bar of 10% and 69% for predicting no change", "least_change_taken_as_resolved": "17%"}}, "failed": {"refractive index": "an error in a change of 76%, against a bar of 3.5% and 18% for predicting no change"}}, "atoms_in_the_cell": {"C": 16, "H": 20, "N": 22, "Si": 55}, "density_g_per_cm3": 2.0, "youngs_modulus_gpa": 108.666, "mean_coordination": 3.72, "mean_bond_length_angstrom": 1.937, "formation_energy_ev_per_atom": -0.213, "pressure_gpa": -2.167, "bulk_modulus_gpa": 61.621, "shear_modulus_gpa": 45.049, "hse06_gap_between_levels_at_gamma_ev": 0.078, "failures": ["It gave no response to a field. Its gap in r²SCAN is under 0.25 eV, which is too narrow for a finite field."], "structure_from_the_learned_potential": {"cubic_cell_side_angstrom": 11.969, "positions_angstrom": {"C": [[2.401, 4.379, 4.037], [3.678, 0.049, 0.805], [4.406, 8.527, 6.572], [11.239, 11.751, 2.898], [1.008, 7.573, 1.822], [4.662, 6.802, 3.682], [3.527, 9.098, 1.974], [8.351, 0.556, 2.167], [6.591, 8.931, 4.84], [7.521, 8.75, 1.777], [4.554, 3.456, 5.887], [5.428, 10.138, 11.703], [4.8, 3.027, 9.047], [4.287, 1.32, 3.617], [3.296, 5.746, 1.442], [0.493, 4.482, 1.807]], "H": [[11.292, 7.715, 11.649], [1.84, 6.745, 9.439], [11.929, 6.821, 4.207], [1.49, 3.268, 11.435], [9.307, 3.558, 4.419], [8.736, 8.258, 6.478], [11.721, 4.839, 4.557], [7.897, 9.008, 11.001], [7.638, 5.451, 9.251], [9.486, 1.853, 10.74], [11.681, 1.329, 10.697], [1.908, 8.133, 7.7], [1.646, 0.233, 11.037], [1.227, 5.957, 11.639], [9.864, 4.765, 8.709], [1.747, 11.914, 8.386], [7.963, 6.629, 0.108], [5.49, 4.361, 0.183], [6.459, 7.533, 8.093], [11.258, 2.38, 6.3]], "N": [[7.011, 2.371, 4.009], [9.117, 7.575, 3.919], [1.01, 10.422, 0.89], [10.23, 11.49, 0.156], [8.705, 10.298, 3.626], [5.127, 4.088, 3.135], [3.556, 10.755, 9.921], [5.772, 10.879, 2.727], [10.55, 2.205, 1.066], [4.26, 8.044, 9.457], [11.828, 2.473, 3.697], [2.772, 8.366, 11.415], [4.499, 5.781, 7.894], [5.456, 6.949, 0.754], [10.556, 9.07, 1.776], [3.876, 5.588, 10.57], [5.338, 11.389, 5.674], [7.362, 5.876, 2.525], [9.507, 1.055, 4.813], [5.985, 1.922, 1.24], [1.016, 1.349, 1.252], [3.182, 2.942, 1.487]], "Si": [[7.128, 5.502, 5.66], [10.627, 1.137, 11.696], [7.527, 3.411, 6.922], [8.417, 3.089, 10.984], [4.221, 7.318, 1.972], [11.603, 1.499, 2.275], [2.746, 3.244, 5.457], [8.462, 2.454, 4.979], [4.519, 11.734, 11.011], [6.031, 5.505, 3.589], [2.703, 0.997, 4.797], [1.166, 7.568, 3.786], [5.327, 2.774, 4.262], [1.382, 9.57, 4.975], [0.592, 4.068, 3.628], [3.019, 7.103, 10.231], [11.272, 10.628, 1.385], [4.101, 9.288, 10.613], [1.531, 2.987, 0.917], [3.33, 9.753, 3.755], [1.831, 11.958, 0.512], [1.507, 5.917, 1.138], [2.675, 9.166, 6.95], [7.992, 7.777, 5.293], [9.215, 3.37, 1.208], [11.246, 7.585, 1.162], [4.423, 4.711, 9.211], [8.893, 5.905, 3.425], [3.057, 6.115, 4.573], [4.645, 10.486, 1.399], [4.287, 1.578, 1.718], [7.246, 9.75, 0.152], [4.983, 7.515, 7.999], [9.4, 11.88, 3.465], [7.374, 2.027, 2.319], [8.386, 11.767, 0.544], [6.782, 1.561, 11.633], [0.548, 11.702, 4.432], [4.79, 11.55, 4.026], [2.999, 11.098, 8.299], [7.106, 7.034, 1.255], [4.854, 8.292, 4.783], [5.99, 9.912, 6.438], [4.267, 0.381, 6.692], [4.604, 5.536, 0.162], [5.474, 1.447, 9.724], [9.164, 8.877, 2.751], [7.019, 9.825, 3.271], [4.677, 5.304, 6.216], [3.524, 4.277, 2.536], [5.283, 2.502, 7.334], [8.475, 4.262, 8.925], [1.994, 8.919, 0.944], [10.608, 5.225, 1.71], [11.186, 1.539, 5.084]]}}, "structure_relaxed_by_dft": {"cubic_cell_side_angstrom": 11.969, "positions_angstrom": {"C": [[2.363, 4.332, 4.013], [3.67, 0.027, 0.794], [4.442, 8.543, 6.617], [11.273, 11.732, 2.938], [0.998, 7.562, 1.799], [4.61, 6.746, 3.793], [3.55, 9.071, 2.01], [8.413, 0.595, 2.156], [6.602, 8.92, 4.844], [7.54, 8.76, 1.763], [4.576, 3.459, 5.822], [5.478, 10.154, 11.708], [4.789, 3.025, 9.035], [4.293, 1.322, 3.615], [3.291, 5.706, 1.472], [0.444, 4.485, 1.799]], "H": [[11.313, 7.742, 11.585], [1.843, 6.746, 9.464], [11.801, 6.855, 4.153], [1.431, 3.322, 11.381], [9.378, 3.461, 4.418], [8.782, 8.337, 6.47], [11.698, 4.838, 4.565], [7.935, 8.995, 11.005], [7.343, 5.527, 9.185], [9.46, 2.054, 10.386], [11.548, 1.541, 10.548], [1.918, 8.156, 7.724], [1.642, 0.14, 10.968], [1.222, 5.937, 11.644], [9.657, 5.089, 8.75], [1.746, 11.926, 8.436], [7.959, 6.622, 0.115], [5.495, 4.32, 0.206], [6.448, 7.345, 8.051], [11.292, 2.367, 6.344]], "N": [[7.035, 2.355, 4.002], [9.15, 7.602, 3.903], [1.044, 10.385, 0.904], [10.393, 11.582, 0.191], [8.71, 10.301, 3.612], [5.117, 4.072, 3.1], [3.582, 10.706, 9.914], [5.787, 10.886, 2.735], [10.531, 2.256, 1.113], [4.308, 7.998, 9.478], [11.851, 2.448, 3.736], [2.822, 8.354, 11.437], [4.346, 5.756, 7.913], [5.449, 6.924, 0.817], [10.564, 9.074, 1.747], [3.892, 5.587, 10.618], [5.325, 11.382, 5.696], [7.345, 5.919, 2.57], [9.529, 1.017, 4.851], [5.998, 1.882, 1.203], [0.785, 1.295, 0.991], [3.08, 2.87, 1.497]], "Si": [[7.522, 5.428, 5.453], [11.127, 1.166, 11.899], [7.577, 3.48, 6.923], [8.467, 3.079, 10.872], [4.219, 7.269, 2.036], [11.525, 1.508, 2.348], [2.665, 3.253, 5.561], [8.476, 2.421, 4.997], [4.528, 11.726, 10.988], [6.022, 5.478, 3.648], [2.733, 1.033, 4.825], [1.07, 7.559, 3.749], [5.346, 2.78, 4.24], [1.406, 9.552, 4.96], [0.568, 4.073, 3.616], [3.033, 7.091, 10.254], [11.313, 10.616, 1.404], [4.167, 9.254, 10.625], [1.452, 3.007, 0.86], [3.366, 9.748, 3.774], [1.851, 11.88, 0.449], [1.51, 5.902, 1.145], [2.686, 9.185, 6.967], [8.055, 7.791, 5.295], [9.192, 3.418, 1.094], [11.236, 7.587, 1.096], [4.404, 4.69, 9.272], [8.879, 5.895, 3.508], [2.915, 6.111, 4.524], [4.667, 10.46, 1.4], [4.287, 1.56, 1.701], [7.327, 9.785, 0.145], [4.97, 7.441, 8.0], [9.409, 11.87, 3.484], [7.407, 2.071, 2.288], [8.528, 11.821, 0.504], [6.88, 1.522, 11.6], [0.593, 11.708, 4.455], [4.797, 11.561, 4.022], [2.996, 11.119, 8.322], [7.108, 7.034, 1.267], [4.858, 8.271, 4.808], [5.963, 9.902, 6.374], [4.288, 0.408, 6.726], [4.619, 5.511, 0.211], [5.47, 1.45, 9.747], [9.179, 8.883, 2.735], [7.028, 9.816, 3.262], [3.732, 5.055, 6.454], [3.486, 4.218, 2.548], [5.352, 2.597, 7.301], [8.334, 4.432, 8.96], [2.03, 8.887, 0.961], [10.531, 5.271, 1.74], [11.2, 1.506, 5.141]]}}, "run_times": ["melt and quenches on learned NEPs in LAMMPS, and an anneal on PET-MAD-S 1.6, 6 runs (113 to 114 atoms): 5,667 to 5,821 s each on 4 vCPUs (AMD EPYC).", "r²SCAN+rVV10 relaxation in VASP, 6 runs (113 to 114 atoms): 386 to 1,902 s each on 16 vCPUs (AMD EPYC, Intel Xeon).", "r²SCAN response to a field in VASP, 3 runs (114 atoms): 753 to 1,788 s each on 16 vCPUs (Intel Xeon).", "r²SCAN response to a field in VASP (again, by damped steps, as the Born charges had missed their sum rule), 2 runs (114 atoms): 4,118 to 5,188 s each on 16 vCPUs (AMD EPYC).", "r²SCAN+rVV10 force constants in VASP, 2 runs (114 atoms): 676 to 934 s each on 16 vCPUs (AMD EPYC).", "r²SCAN+rVV10 elastic constants in VASP, 6 runs (113 to 114 atoms): 998 to 1,988 s each on 16 vCPUs (AMD EPYC, Intel Xeon).", "HSE06 levels in VASP, 4 runs (113 to 114 atoms): 87 to 733 s each on 16 vCPUs (AMD EPYC, Intel Xeon).", "r²SCAN optical spectrum in VASP, 4 runs (113 to 114 atoms): 464 to 696 s each on 16 vCPUs (AMD EPYC, Intel Xeon).", "r²SCAN response to a field in VASP (again, by damped steps, as the Born charges had missed their sum rule), with no result: 4,775 s on 16 vCPUs (Intel Xeon).", "r²SCAN response to a field in VASP, with no result: 57 s on 16 vCPUs (Intel Xeon)."]}